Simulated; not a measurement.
{"formula": "CaFeIrSi2", "space_group": "I-4m2", "property": "vacancy", "of": {"defect": "Fe vacancy", "charge": 0}, "method": {"name": "r²SCAN supercell, relaxed in a fixed cell", "program": "dft", "known_error": "In 25 pure metals the vacancy's energy was 0.3 eV from the measured one on average and up to 1.1 eV off; no alloy or metallic compound was checked, and of magnetic compounds only two oxides, whose O vacancies were 0.3 and 0.9 eV too high."}, "notes": ["It is in an antiferromagnetic supercell of 60 atoms that repeats every 9.9 Å.", "In the compound the chemical potential of Fe is at most its element's, and wherever it is lower, the vacancy costs less by as much.", "The values leave out spin–orbit coupling.", "The remaining notes are on the crystal's structure and ground state.", "r²SCAN puts the magnetic metals Cr, Fe and Co too low in energy beside many of their compounds, so one that has been made can seem unstable, most of all where that element is among its competing phases.", "r²SCAN can give a metal moments that are too large, or that the real one lacks, and can choose the wrong order."], "caution": "The crystal's structure or ground state is in some doubt; see the notes after the results.", "structure": {"cell": {"a": 4.008, "c": 10.112}, "sites": [["Ca", "2a", 0, 0, 0], ["Fe", "2c", 0, 0.5, 0.25], ["Ir", "2d", 0, 0.5, 0.75], ["Si", "4e", 0, 0, 0.375]], "relaxed_in": "r²SCAN", "starting_structure": "a calculated one, made by putting other elements into a structure from the Materials Project or the Crystallography Open Database and relaxing it with the learned potential PET-OMat"}, "values": {"formation_energy_with_its_atom_put_in_its_element_eV": 1.15, "the_same_with_no_atom_moved_eV": 1.41, "element_as": "ferromagnetic bcc Fe (space group Im-3m)", "change_of_net_moment_muB": 3.2}, "ground_state": {"method": "r²SCAN", "program": "dft", "energy_above_hull_meV_per_atom": 23, "magnetic_order": "antiferromagnetic"}, "notes_on_the_results": {"notes": ["Relaxing moves the nearest atoms: 4 Si by 0.10 Å inwards.", "A learned potential (PET-OMat) gave DFT its first guess, and found no other low minimum by pushing the atoms around this vacancy.", "The remaining notes are on the crystal's structure and ground state.", "In its magnetic order, a distortion strains the crystal by up to 0.6% and shifts atoms by up to 0.02 Å, which is averaged out in the structure that is given."]}, "run_times": {"this_property": ["The learned potential PET-OMat, relaxations of a supercell with a vacancy (59 atoms, 1 defect position): 31 s on 16 vCPUs (AMD EPYC).", "r²SCAN relaxation in a fixed cell, 2 runs (18 k-points, spin-polarised, 5 steps): 95 s (59 atoms) and 5.2 min (60 atoms) on 16 vCPUs.", "r²SCAN single point, 3 runs (spin-polarised): from 57 s (10 atoms, 864 k-points) to 8.7 min (59 atoms, 144 k-points) on 16 vCPUs, summing to 11 min.", "r²SCAN single point (10 atoms, 108 k-points, spin-polarised): 34 s on 4 vCPUs (Intel Xeon).", "Together these used 4.9 vCPU-hours.", "Its runs, timed or not, include those on the perfect crystal, but not any shared ones behind its element's energy."]}}